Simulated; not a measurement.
{"formula": "CaAs2O6", "space_group": "P-31m", "property": "point defect", "of": {"defect": "Li on Ca's site"}, "method": {"name": "HSE06 supercell at one k-point, with the atoms held where r²SCAN left them after a search in PBEsol, and corrected for its size", "program": "VASP 6.6.1, with our DFT code for the band gap and the permittivities, and pydefect 0.10.1 for the correction", "known_error": "Only two deep acceptors' levels were checked, which were 0.06 and 0.13 eV deeper than measured."}, "notes": ["Charges from +3 to −1 were calculated, in a supercell of 72 atoms whose images lie 9.7 Å apart. There, at one mean-value k-point, away from Γ, VASP relaxed 16 defect structures with PBEsol, and then, with r²SCAN, the best at each charge that the defect held. A relaxation stops, often at its first step in the second functional, once it is predicted to gain under 4 meV more in the first or 8 meV in the second, and that gain is counted. One that runs out of steps may have up to 50 meV left. The size correction (after Kumagai and Oba) uses a static permittivity of 7.0 to 11.1 by axis.", "The remaining notes are on the crystal's structure and ground state.", "The gap in r²SCAN is typically 20 to 30% too narrow, by our tests."], "caution": "Some of these results are doubtful; see the notes after them.", "structure": {"cell": {"a": 4.841, "c": 5.098}, "sites": [["Ca", "1a", 0, 0, 0], ["As", "2d", "1/3", "2/3", 0.5], ["O", "6k", 0.3769, 0, 0.2981]], "relaxed_in": "r²SCAN", "starting_structure": "a calculated one from the Materials Project"}, "values": {"stable_charges": null, "transition_levels": null}, "ground_state": {"method": "r²SCAN", "program": "our DFT code", "energy_above_hull_meV_per_atom": 0, "magnetic_order": "none"}, "notes_on_the_results": {"notes": ["VASP then ran HSE06 on five of the defect's structures and on the perfect cell, with the atoms held. Those are the states that were stable in r²SCAN or might become so, and the hybrid hasn't tested any other charge. The valence-band top is the perfect cell's highest level, moved by r²SCAN's step from its k-point to the true top, and the gap of 5.7 eV is HSE06's by our DFT code.", "Its levels in HSE06 aren't settled, since not every run finished soundly.", "Counting from the valence-band top, the study from r²SCAN's energies, in the same gap, has (+3/0) unsettled at 0.64 eV; (0/−1) at 1.43 eV. That study's energy at a charge of 0 isn't plain r²SCAN's, whose self-interaction tends to spread a carrier. The trapped hole's energy is taken from its orbital, as calculated in the same structure without that carrier. Not all of that study's levels are settled.", "These further numbers aren't settled. By HSE06's own states, at +3, +1, 0 and −1, (+3/+1) lies 0.63 eV above the valence-band top, the metastable (0/−1) lies 0.96 eV above the valence-band top and (+1/−1) lies 1.07 eV above the valence-band top."]}, "run_times": {"this_property": ["Our DFT code, r²SCAN single point (9 atoms, 5×5×5 k-mesh): 6 s on 4 vCPUs (AMD EPYC).", "Our DFT code, HSE06 single point with band energies (9 atoms, 4×4×4 k-mesh, bands at 4 k-points): 21 s on 16 vCPUs (AMD EPYC).", "Our DFT code, r²SCAN single point with band energies (9 atoms, 6×6×6 k-mesh, bands at 4 k-points): 7 s on 4 vCPUs (AMD EPYC).", "Our DFT code, r²SCAN DFPT Γ-point phonons, permittivity and Born charges with their ground state (9 atoms, 5×5×5 k-mesh, further k-points of its own for the field's response): 11 s on 16 vCPUs (AMD EPYC).", "pydefect, finite-size charge corrections, 24 runs: 2 to 3 s each on 4 vCPUs, summing to 56 s.", "Its runs, timed or not, include those on the perfect crystal, and the semilocal search for the defect's structures."]}}